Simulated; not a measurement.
{"formula": "CaGeO3", "space_group": "P-1", "property": "point defect", "of": {"defect": "interstitial Ca"}, "method": {"name": "HSE06 supercell at one k-point, with the atoms relaxed from where r²SCAN left them after a search in PBEsol, and corrected for its size, with r²SCAN's changes of energy in a larger supercell of 150 atoms", "program": "VASP 6.6.1, with our DFT code for the band gap and the permittivities, and pydefect 0.10.1 for the correction", "known_error": "This sort of defect wasn't checked systematically, but donors' levels deeper than 0.1 eV were 0.3 eV from measured ones on average, and anion vacancies' 0.5 eV; those tests had no larger supercell and no relaxation in the hybrid."}, "notes": ["Charges from +2 to 0 were calculated, in a supercell of 60 atoms whose images lie 9.7 Å apart. There, at one mean-value k-point, away from Γ, VASP relaxed 55 defect structures with PBEsol, and then, with r²SCAN, the best at each charge that the defect held. A relaxation stops, often at its first step in the second functional, once it is predicted to gain under 4 meV more in the first or 8 meV in the second, and that gain is counted. One that runs out of steps may have up to 50 meV left. The size correction (after Kumagai and Oba) uses a static permittivity of 7.3 to 8.2 by axis.", "Only its likeliest places were calculated, so a lower one may have been missed. Only the nearest neighbours are listed, so longer bonds may be left out.", "The remaining notes are on the crystal's structure and ground state.", "A real form can lie above another if it is made at high pressure or temperature. DFT can also misrank two forms, as r²SCAN puts rutile above anatase, and hcp Co above bcc.", "The gap in r²SCAN is typically 20 to 30% too narrow, by our tests."], "caution": "Some of these results are doubtful; see the notes after them.", "structure": {"cell": {"a": 7.301, "b": 7.543, "c": 8.135, "alpha": 103.48, "beta": 94.69, "gamma": 90.11}, "sites": [["Ca", "2i", 0.0305, 0.2536, 0.0124], ["Ca", "2i", 0.2586, 0.9268, 0.7078], ["Ca", "2i", 0.2613, 0.426, 0.7084], ["Ge", "2i", 0.2221, 0.5558, 0.3223], ["Ge", "2i", 0.2251, 0.1063, 0.3184], ["Ge", "2i", 0.4466, 0.7738, 0.0945], ["O", "2i", 0.026, 0.5735, 0.192], ["O", "2i", 0.0278, 0.0239, 0.1883], ["O", "2i", 0.2252, 0.6373, 0.538], ["O", "2i", 0.2304, 0.1267, 0.5321], ["O", "2i", 0.2594, 0.3197, 0.2707], ["O", "2i", 0.2892, 0.7257, 0.9194], ["O", "2i", 0.3165, 0.2292, 0.904], ["O", "2i", 0.4186, 0.6296, 0.2387], ["O", "2i", 0.421, 0.9969, 0.2261]], "relaxed_in": "r²SCAN", "starting_structure": "a measured one from the Crystallography Open Database"}, "values": {"host_band_gap_eV": 5.49, "stable_charges": [2, 0], "further_charges_may_be_stable": true, "transition_levels": [{"charges": "+2/0", "above_valence_band_eV": 3.87, "below_conduction_band_eV": 1.62}]}, "ground_state": {"method": "r²SCAN", "program": "our DFT code", "energy_above_hull_meV_per_atom": 12, "magnetic_order": "none"}, "notes_on_the_results": {"notes": ["VASP then relaxed the perfect cell and four of the defect's structures in HSE06, on the same lattice. The perfect cell's atoms moved by up to 0.02 Å, which gained 0.04 eV, and the defect's structures were given the same moves beforehand. The valence-band top is the perfect cell's highest level, moved by r²SCAN's step from its k-point to the true top. The gap of 5.49 eV is HSE06's by our DFT code on r²SCAN's structure, plus the 0.07 eV by which relaxing widened it at the cell's k-point.", "With r²SCAN, VASP also relaxed the states that are stable or nearly so in a larger supercell, of 150 atoms whose images lie 12.3 Å apart, and corrected them likewise. That changed their energies by +0.20 eV at +2, +0.23 eV at +1 and −0.09 eV at 0. HSE06 wasn't run in that cell, and its energies at those charges are given the same changes. A still larger cell might move a level by up to as much again, either way.", "As the Fermi level rises through the gap, the defect's charge goes from +2 to 0. (+2/0) lies 3.87 eV above the valence-band top and 1.62 eV below the conduction-band bottom. It takes more than one electron at once (negative U), and there the charge +1 lies 0.95 eV higher. No negative state was found to be stable in the gap.", "Counting from the valence-band top, the study from r²SCAN's energies, in HSE06's gap of 5.42 eV on r²SCAN's structure, has (+2/0) at 3.73 eV.", "At a charge of +2, it has 5 O at 2.19 to 2.61 Å, and 3 O atoms have moved 0.9 to 1.1 Å off their sites. At a charge of 0, it has 6 O at 2.12 to 2.49 Å, and one Ge atom has moved 1.2 Å away from it.", "The defect's own relaxation in HSE06 gained 0.04 eV at +2, 0.05 eV at +1 and 0.03 eV at 0.", "At a charge of +2 and 0 at least one starting structure didn't settle, or rearranged the whole cell, and is left out. No run was made at a negative charge, since the search stops where PBEsol shows no level of the defect's own for more electrons, so such a state isn't ruled out.", "HSE06 often makes so wide a gap too narrow, by a few tenths of an eV or, in the widest, by over 2 eV, so levels may lie further from one edge or both than is given, and one just inside the true gap may be missed.", "The remaining notes are on the crystal's structure and ground state.", "The crystal lies 12 meV per atom above another structure of this formula, one from the Materials Project in space group I4_1/a."]}, "run_times": {"this_property": ["Our DFT code, r²SCAN single point (30 atoms, 24 k-points): 8 s on 16 vCPUs (AMD EPYC).", "Our DFT code, HSE06 single point with band energies (30 atoms, 18 k-points, bands at 6 k-points): 3.8 min on 16 vCPUs (AMD EPYC).", "Our DFT code, r²SCAN single point with band energies (30 atoms, 48 k-points, bands at 4 k-points): 12 s on 16 vCPUs (AMD EPYC).", "Our DFT code, r²SCAN DFPT Γ-point phonons, permittivity and Born charges with their ground state (30 atoms, 24 k-points, further k-points of its own for the field's response): 2.0 min on 16 vCPUs (AMD EPYC).", "pydefect, finite-size charge corrections, 44 runs: 1 to 3 s each on 4 vCPUs, summing to 81 s.", "Its runs, timed or not, include those on the perfect crystal, and the semilocal search for the defect's structures."]}}